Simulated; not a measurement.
{"formula": "Ba2AuZn", "space_group": "Amm2", "property": "Bader charges", "method": {"name": "r²SCAN, with Bader's analysis of the density", "program": "our DFT code", "known_error": "In our tests on over 100 crystals, our DFT code's and VASP's mean charges of an element differed by 0.01 e in the median, and by about 0.3 e at most, in perchlorates, where our DFT code's match a calculation with all the electrons."}, "notes": ["A Bader charge is not an oxidation state: in a salt it's usually smaller, and in an alloy it also counts how the atoms share the space.", "Our own script averages the atoms' charges, and gives any maximum of the density on a bond between two like atoms of a non-metal or metalloid to those atoms.", "Electrons between the atoms, as in an electride, count as an atom's unless the density has a maximum there.", "The values leave out spin–orbit coupling."], "caution": "The crystal's structure or ground state is in some doubt; see the notes after the results.", "structure": {"cell": {"a": 4.761, "b": 4.761, "c": 12.207}, "sites": [["Ba", "2a", 0, 0, 0], ["Ba", "2b", 0.5, 0, 0.2821], ["Au", "2a", 0, 0, 0.6974], ["Zn", "2b", 0.5, 0, 0.5847]], "relaxed_in": "r²SCAN", "starting_structure": "a calculated one from the Alexandria database"}, "values": {"mean_charges_e": {"Ba": 1.07, "Au": -1.45, "Zn": -0.7}, "mean_basin_volumes_Å3": {"Ba": 33.6, "Au": 39.5, "Zn": 31.6}}, "ground_state": {"method": "r²SCAN", "program": "our DFT code", "energy_above_hull_meV_per_atom": 18, "magnetic_order": "none"}, "notes_on_the_results": {"notes": ["The remaining notes are on the crystal's structure and ground state.", "Another structure of this formula, one from Alexandria in space group R3m, lies 12 meV per atom below the crystal."]}, "run_times": {"this_property": ["Our DFT code, r²SCAN single point with Bader charges (4 atoms, 1,512 k-points): 47 s on 4 vCPUs (AMD EPYC)."]}}